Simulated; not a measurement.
{"formula": "Eu2Ru2O7", "space_group": "Fd-3m", "property": "orbital make-up of the electronic states", "method": {"name": "r²SCAN, with Löwdin's projections of the states", "program": "our DFT code", "known_error": "In our tests on 61 crystals, our DFT code and VASP agreed within 0.05 eV on a centre and 1 point on a share nine times in ten, but another choice of orbitals often changes a share by 10 to 60% of itself, and typically moves a centre by 0.1 eV, or by 0.3 for an early metal's d and 0.7 for a metal's p."}, "notes": ["Our DFT code projects the states on free atoms' orbitals, made orthogonal by Löwdin's method, and our own script averages over energy, so counts and shares are approximate.", "A shell's centre is the mean energy of the middle 80% of its filled states, over all its element's atoms, and its marks are the means around their 10% and 90% points. Its count includes its share of the bonds, so a formally empty shell has one too.", "What a shell has below the lowest energy that is counted, as in the 2s bands of N, O and F, is left out, so its count can be short.", "Energies are from the Fermi level, and states are counted down to −12 eV. A shell may have gaps between its marks, so its centre is a mean and needn't be a level. Weight in a distant band can pull a mark far out, and the centre too.", "Densities of states are of both spins, and are converged to about 5%, except beside narrow peaks and in dips. Those at the Fermi level are averaged over about 0.1 eV, so beside a steep edge they take in its tail.", "The rest of the states lies in shells that aren't named, such as most elements' outer s, or in no orbital, as between the atoms. Most metals' empty p shells aren't projected on, so their neighbours' counts and shares take in part of that weight.", "The d shell of Eu is wide enough to take in part of the neighbours' states, so its weight in the filled states and at the Fermi level can be too high.", "These states are calculated without spin–orbit coupling, which would split Eu 4f.", "The remaining notes are on the crystal's structure and ground state.", "r²SCAN can make the volume of a compound of divalent Eu 5% too small. It also binds trivalent Eu too weakly, by about 0.6 eV for each Eu atom beyond its usual error, in our test against measurement.", "r²SCAN can give a metal moments that are too large, or that the real one lacks, and can choose the wrong order."], "caution": "The crystal's structure or ground state is in some doubt; see the notes after the results.", "values": {"filled_shells": {"Eu 5d": {"electrons_per_atom": 1.0, "centre_eV": -4.43, "lower_mark_eV": -6.5, "upper_mark_eV": -2.2}, "Eu 4f": {"electrons_per_atom": 6.4, "centre_eV": -1.2, "lower_mark_eV": -2.0, "upper_mark_eV": -0.6}, "Ru 4d": {"electrons_per_atom": 5.8, "centre_eV": -3.9, "lower_mark_eV": -7.1, "upper_mark_eV": -0.6}, "O 2p": {"electrons_per_atom": 4.8, "centre_eV": -4.16, "lower_mark_eV": -6.7, "upper_mark_eV": -2.0}}, "states_at_the_fermi_level_per_eV_per_atom": 0.99, "mean_states_per_eV_per_atom_in_ranges_from_the_fermi_level": {"−1.5 to 0 eV": 0.95, "−0.3 to 0 eV": 0.49, "0 to 0.3 eV": 0.69, "0 to 1.5 eV": 0.36}, "shares_at_the_fermi_level_percent": {"Eu 4f": 56, "Ru 4d": 26, "O 2p": 14, "Eu 5d": 1, "the rest": 2}, "states_at_the_fermi_level_per_eV_per_atom_of_its_element": {"Eu 5d": 0.056, "Eu 4f": 3.07, "Ru 4d": 1.43, "O 2p": 0.22}}, "structure": {"origin_choice": 2, "cell": {"a": 10.291}, "sites": [["Eu", "16c", 0, 0, 0], ["Ru", "16d", 0.5, 0.5, 0.5], ["O", "8a", 0.125, 0.125, 0.125], ["O", "48f", 0.4211, 0.125, 0.125]], "relaxed_in": "r²SCAN", "starting_structure": "a calculated one from the Materials Project"}, "ground_state": {"method": "r²SCAN", "program": "our DFT code", "energy_above_hull_meV_per_atom": 0, "magnetic_order": "ferrimagnetic", "kind_of_order_is_decided_in_this_method": false}, "notes_on_the_results": {"notes": ["Within 1.5 eV of the Fermi level the density of states, per eV and atom and averaged over about 0.1 eV, is highest (1.72) at −1.30 eV. It stays above half of that from −1.73 to −0.73 eV, which reaches beyond those 1.5 eV. Within 1.5 eV of the Fermi level it is lowest (0.038) at the upper end of that range.", "The remaining notes are on the crystal's structure and ground state.", "Its Eu has a moment of about 6 μB, which marks it as trivalent, or nearly so. The real trivalent ion has no moment in its ground state, since its orbital moment, which is left out here, cancels its spin. r²SCAN also puts its one empty majority-spin 4f level at or just above the Fermi level, which closes any real gap or makes it far too narrow.", "The magnetic order is undecided, since the states that were compared may fill their orbitals differently.", "In its magnetic order, a distortion strains the crystal by up to 0.2% and shifts atoms by up to 0.04 Å, which is averaged out in the structure that is given.", "r²SCAN puts europium's filled 4f states too high, which often closes a gap, and then makes its magnetic order unreliable. In that functional the crystal's electrons nearly fill whole bands, so the real one may well be a semiconductor.", "The ground state leaves out spin–orbit coupling, which is strong on Ru, and can change or remove the moments, and with them the order and any gap."]}, "run_times": {"this_property": ["Our DFT code, r²SCAN single point with density of states (22 atoms, 6×6×6 k-mesh, 11×11×11 k-mesh for the density of states, spin-polarised): 2.8 min on 16 vCPUs (AMD EPYC)."]}}